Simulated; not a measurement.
{"film": "amorphous Al₂O₃", "guest": "Sc", "charge": "+3", "method": "Plane-wave PAW DFT in our DFT code, at Γ, in fixed periodic cells with one added atom of the guest. Many starts were proposed by a learned potential, and r²SCAN found every structure here, with a cutoff of 330 eV, coarse grids and a held total spin. Energies are single points at those structures, with a free spin and the program's search for lower electronic states, in r²SCAN, r²SCAN+rVV10 and PBEsol at 570 eV, and in HSE06 and DD-PBE0 at 510 eV. (The cutoffs are smooth, and the program's warnings quote their upper ends, 10% higher.) Another method may prefer another site, spin or path than r²SCAN's. DD-PBE0 is PBE0 with 1/ε∞ of exact exchange, here 0.36. A full shell with a wide gap was tested for a magnetic state only in r²SCAN. There is no spin–orbit coupling, and no thermal or zero-point term. A cell's highest filled and lowest empty Kohn–Sham levels are given where they lie at the guest, shifted for its images, which can put them outside the gap.", "cells": "The film is modelled by 6 periodic cells, with no surface, which were chosen from 8 for a low energy and a wide gap. First the learned potential PET-MAD-S 1.6 quenched them from the melt at a median rate of about 60 K/ps, with springs to keep hot anions from pairing. r²SCAN, in an earlier build of our DFT code, then aged each by keeping whichever of over 100 local disturbances lowered it, and r²SCAN+rVV10 relaxed it to zero stress. This record uses 4 of them.", "check_against_measurements": "This film and charge haven't been checked. In the method's main check, which it missed, singly charged ions' barriers in SiO₂ and As₂Se₃ were about a quarter too low. Six looser comparisons were from 56% too low to 31% too high, and four disputed or doubtful measurements were missed by factors of 2 to 9.", "known_errors": "Cells' barriers scatter by a median 21% of their mean. A missed chain leaves a barrier too high, and a missed site too low. Searched twice as hard from another seed, 11 barriers under 2.8 eV moved by a mean of 7% (37% at worst). Higher ones are usually too high: 11 moved by a mean of 12% (39% at worst), mostly downwards. The RPA, at r²SCAN's structures, differed from 113 full shells' barriers by a mean of 4%, and VASP's r²SCAN from 14 barriers by 1%. In cells four times as large, 9 barriers at charge +1 moved by a mean of 1.4%, and 3 other saddles weren't found again. Real films have rarer and deeper traps, and other defects, than a few small cells do.", "film_alone": {"atoms_in_a_cell": {"Al": 44, "O": 66}, "density_g_per_cm3": 3.18, "r²SCAN_permittivity_at_Γ_as_a_median_of_three_cells": {"static": 7.99, "optical": 2.79}, "gap_at_Γ_eV": {"r²SCAN": 4.46, "r²SCAN+rVV10": 4.38, "PBEsol": 3.7, "HSE06": 5.53, "DD-PBE0": 7.41}}, "definitions": "A cell's barrier is the highest top on the lowest chain of hops found that takes the guest from its lowest site to a site at least 10 Å away, and counts from the lowest site. The search, in r²SCAN, pulled the guest from the low sites in many directions, ran elastic bands between some of them, converged the saddles that mattered, and relaxed to both sides of each. The other methods were run only at the first site and r²SCAN's one or two highest tops, so they can miss their own highest. It's that atom's own barrier, with no field and no other defect. The charge is the whole cell's, and the barrier has no correction for its images. The film's strain energy is that of its atoms as they stand, with the guest taken away, over the untouched film. Its lasting change compares the last site with the first, each emptied and relaxed. Two of the film's atoms count as bonded up to 0.33 Å over their covalent radii's sum, unless both are Si, Ge, B or P and they share two or more N, O or C neighbours. A bond is listed as broken or made only if their distance also changes by over 0.5 Å, and a metal's contacts with metals, Si or Ge aren't listed.", "this_charge's_mean_energy_over_the_stablest_at_mid-gap_eV": {"r²SCAN": 0.0, "HSE06": 0.0}, "methods_spread_percent_of_r²SCAN's": 5, "methods_agree_on_the_cells'_order": true, "rates": {"about": "log₁₀ of the rate a second of such a move, from each method's mean barrier, with an assumed prefactor of 10¹³ a second, no field, and the film and the charge unchanged. An error of 0.2 eV is 1.5 powers of ten at 400 °C.", "100 °C": {"r²SCAN": -44.9, "r²SCAN+rVV10": -45.5, "PBEsol": -43.6, "HSE06": -43.3, "DD-PBE0": -42.8, "r²SCAN's_slowest_and_fastest_cells": [-57.5, -32.8]}, "400 °C": {"r²SCAN": -19.1, "r²SCAN+rVV10": -19.4, "PBEsol": -18.4, "HSE06": -18.2, "DD-PBE0": -17.9, "r²SCAN's_slowest_and_fastest_cells": [-26.1, -12.4]}}, "by_cell": {"cell 1": {"search": "22 paths that a learned potential proposed, 596 pulls and 21 bands met 246 sites and 112 converged saddles, in 23,573 force calls, of which the last 4,892 gained little or nothing. It had gone on from a lower site that was found after it first ended.", "r²SCAN": {"lowest_site": {"film's_bonds_changed": {"broken": {"Al–O": 8}, "made": {"Al–O": 6}}, "neighbours_Å": "O 1.96, O 2.08, O 2.12, O 2.25, O 2.36, O 2.80", "guest's_Bader_charge_e": 2.12, "cell's_moment_μB": 0, "highest_filled_level": {"over_the_film's_valence_edge_eV": -0.94, "share_on_the_guest": 0.01}, "film's_strain_energy_eV": 6.41, "atoms_within_3.6_Å_of_the_guest_xyz": "O -0.90 -0.74 -1.57; O 0.67 1.32 -1.46; O 1.46 -1.40 0.64; O -1.74 1.34 -0.49; O -1.62 -0.20 1.71; Al -1.05 1.21 -2.13; O 1.66 2.05 0.94; O 2.16 -0.82 -2.03; Al -2.89 0.90 0.72; Al 1.33 2.82 -0.66; Al -2.42 -1.88 1.05; Al 0.90 -2.93 1.29; Al 2.96 -1.44 -0.49; O -0.89 -2.90 1.45; Al -2.23 -1.83 -1.96; O 3.47 0.37 -0.23; O -0.24 3.57 -0.24"}, "highest_top": {"distance_from_the_lowest_site_Å": 7.3, "film's_bonds_changed_since_then": {"broken": {"Al–O": 12}, "made": {"Al–O": 10}}, "neighbours_Å": "O 1.97, O 2.15, O 2.16, O 2.19, O 2.22, O 2.32, O 2.78", "guest's_Bader_charge_e": 2.1, "cell's_moment_μB": 0, "lowest_empty_level": {"over_the_film's_valence_edge_eV": 3.19, "share_on_the_guest": 0.42}, "film's_strain_energy_eV": 8.14, "atoms_within_3.6_Å_of_the_guest_xyz": "O 0.26 -0.67 1.84; O 1.49 1.25 0.91; O 0.60 -2.06 -0.23; O -2.17 0.02 0.29; O -0.82 2.06 0.06; O 0.12 -0.58 -2.25; O 2.36 -0.28 -1.44; Al -0.51 -2.21 1.78; Al 0.33 2.61 1.26; Al 1.39 -1.88 -1.86; Al 1.40 0.63 -2.70; Al -0.76 2.48 -1.75; Al -2.60 1.74 0.49; O 1.02 2.20 -2.07; Al 3.24 -0.35 0.03; Al 0.92 0.32 3.12; O -2.16 -1.93 -1.54; Al -1.63 -0.66 -2.81; Al -2.97 -1.49 -0.02; O -1.83 -2.78 0.75; O -1.46 1.26 -2.84; O -0.06 1.81 2.97"}, "hops": [{"top_eV": 1.67, "neighbours_at_the_top_Å": "O 1.98, O 2.03, O 2.14, O 2.23, O 2.53", "next_site_eV": 0.31, "neighbours_there_Å": "O 2.01, O 2.11, O 2.12, O 2.20, O 2.25, O 2.95", "guest_moves_Å": 0.6, "film's_largest_move_Å": 1.7, "lesser_sites_passed": 2}, {"top_eV": 2.93, "neighbours_at_the_top_Å": "O 1.98, O 1.98, O 1.99, O 2.03, O 2.68, O 2.95", "next_site_eV": 1.6, "neighbours_there_Å": "O 2.03, O 2.12, O 2.16, O 2.17, O 2.28, O 2.31", "guest_moves_Å": 5.8, "film's_largest_move_Å": 0.9, "lesser_sites_passed": 5}, {"top_eV": 3.2, "neighbours_at_the_top_Å": "O 1.91, O 1.97, O 2.25, O 2.31, O 2.32", "next_site_eV": 2.39, "neighbours_there_Å": "O 1.96, O 1.98, O 2.19, O 2.27, O 2.35, O 2.49", "guest_moves_Å": 2.3, "film's_largest_move_Å": 1.0, "lesser_sites_passed": 5}, {"top_eV": 3.17, "neighbours_at_the_top_Å": "O 1.94, O 2.17, O 2.20, O 2.29, O 2.31, O 2.67, O 2.81", "next_site_eV": 2.15, "neighbours_there_Å": "O 2.06, O 2.07, O 2.16, O 2.19, O 2.27, O 2.37, O 2.47", "guest_moves_Å": 1.6, "film's_largest_move_Å": 1.2, "lesser_sites_passed": 1}, {"top_eV": 3.39, "neighbours_at_the_top_Å": "O 1.97, O 2.15, O 2.16, O 2.19, O 2.22, O 2.32, O 2.78", "next_site_eV": 0.39, "neighbours_there_Å": "O 1.99, O 2.09, O 2.13, O 2.18, O 2.18, O 2.50, O 2.69", "guest_moves_Å": 3.0, "film's_largest_move_Å": 3.7, "lesser_sites_passed": 8}, {"top_eV": 2.1, "neighbours_at_the_top_Å": "O 1.98, O 1.98, O 2.00, O 2.03, O 2.46, O 2.89", "next_site_eV": 1.93, "neighbours_there_Å": "O 1.99, O 2.00, O 2.03, O 2.10, O 2.11, O 2.42", "guest_moves_Å": 1.5, "film's_largest_move_Å": 1.4, "lesser_sites_passed": 1}], "film's_bonds_changed_at_the_end": {"broken": {"Al–O": 18}, "made": {"Al–O": 18}}, "lasting_change_in_the_film_eV": 3.43}}, "cell 2": {"search": "4 paths that a learned potential proposed, 307 pulls and 11 bands met 151 sites and 32 converged saddles, in 12,354 force calls, of which the last 5,260 gained little or nothing.", "r²SCAN": {"lowest_site": {"film's_bonds_changed": {"broken": {"Al–O": 7}, "made": {"Al–O": 9}}, "neighbours_Å": "O 1.99, O 2.03, O 2.04, O 2.10, O 2.50", "guest's_Bader_charge_e": 2.13, "cell's_moment_μB": 0, "film's_strain_energy_eV": 4.79, "atoms_within_3.6_Å_of_the_guest_xyz": "O 0.32 -0.68 1.84; O 0.45 1.97 -0.23; O 1.19 -1.36 -0.94; O -1.86 0.44 -0.87; O 0.44 0.54 -2.40; O -2.36 -0.62 1.72; Al -1.34 0.40 -2.68; O -0.74 -2.95 0.35; Al 1.70 -0.66 -2.51; Al 0.55 2.37 -2.04; Al 0.76 -3.03 -0.62; Al -3.20 -0.42 0.03; Al 2.13 2.45 0.25; O 1.82 2.13 2.00; Al -2.12 2.56 -0.94; Al -1.20 -0.99 3.10; Al 0.92 1.10 3.17; O 3.35 1.12 0.00; Al 1.50 -1.67 2.75; O -1.17 2.24 -2.51"}, "highest_top": {"distance_from_the_lowest_site_Å": 7.8, "film's_bonds_changed_since_then": {"broken": {"Al–O": 8}, "made": {"Al–O": 4}}, "neighbours_Å": "O 1.93, O 1.99, O 2.02, O 2.15, O 2.22, O 2.92", "guest's_Bader_charge_e": 2.02, "cell's_moment_μB": 0, "lowest_empty_level": {"over_the_film's_valence_edge_eV": 2.84, "share_on_the_guest": 0.5}, "film's_strain_energy_eV": 6.7, "atoms_within_3.6_Å_of_the_guest_xyz": "O -1.65 0.38 -0.93; O -0.23 -0.23 1.96; O 0.63 -0.65 -1.81; O 1.95 -0.61 0.66; O -0.76 1.98 0.64; Al -0.99 2.08 -1.16; Al 2.21 -1.05 -1.11; Al -1.59 1.13 1.91; Al -1.07 -0.23 -2.53; O 1.00 2.45 -1.23; Al 1.54 0.30 2.46; O -1.59 -2.29 -1.28; O 1.36 -2.73 -0.45; Al 1.85 -2.30 1.43; O 3.02 0.56 -1.23; O -0.81 1.56 -2.84; O 2.26 1.74 1.74; Al -0.08 -3.14 -1.43; Al -0.62 -1.70 3.03"}, "hops": [{"top_eV": 1.87, "neighbours_at_the_top_Å": "O 2.01, O 2.02, O 2.12, O 2.15, O 2.15, O 2.73, O 2.79", "next_site_eV": 1.38, "neighbours_there_Å": "O 2.03, O 2.10, O 2.12, O 2.17, O 2.31, O 2.32, O 2.71", "guest_moves_Å": 1.7, "film's_largest_move_Å": 1.8, "lesser_sites_passed": 4}, {"top_eV": 4.02, "neighbours_at_the_top_Å": "O 1.88, O 1.97, O 2.12, O 2.54, O 2.56, O 2.57, O 2.65, O 2.85", "next_site_eV": 0.53, "neighbours_there_Å": "O 2.00, O 2.07, O 2.12, O 2.25, O 2.27, O 2.36, O 2.70", "guest_moves_Å": 3.6, "film's_largest_move_Å": 0.8}, {"top_eV": 3.42, "top_is": "the highest point of a pull or a band, as no saddle converged", "neighbours_at_the_top_Å": "O 2.05, O 2.07, O 2.09, O 2.15, O 2.56, O 2.67, O 2.86", "next_site_eV": 2.27, "neighbours_there_Å": "O 1.98, O 2.01, O 2.16, O 2.18, O 2.29, O 2.51, O 2.71", "guest_moves_Å": 2.8, "film's_largest_move_Å": 1.1, "lesser_sites_passed": 1}, {"top_eV": 2.92, "neighbours_at_the_top_Å": "O 1.91, O 2.03, O 2.06, O 2.11, O 2.82, O 2.87", "next_site_eV": 2.56, "neighbours_there_Å": "O 1.92, O 2.06, O 2.08, O 2.16, O 2.23, O 2.51, O 2.81", "guest_moves_Å": 1.2, "film's_largest_move_Å": 0.7, "lesser_sites_passed": 1}, {"top_eV": 4.59, "neighbours_at_the_top_Å": "O 1.93, O 1.99, O 2.02, O 2.15, O 2.22, O 2.92", "next_site_eV": 2.9, "neighbours_there_Å": "O 2.07, O 2.08, O 2.09, O 2.18, O 2.28, O 2.33, O 2.63, O 2.71, O 2.90", "guest_moves_Å": 2.2, "film's_largest_move_Å": 1.2, "lesser_sites_passed": 1}, {"top_eV": 3.89, "neighbours_at_the_top_Å": "O 1.93, O 2.02, O 2.15, O 2.35, O 2.47, O 2.49, O 2.65, O 2.92", "next_site_eV": 3.06, "neighbours_there_Å": "O 1.93, O 1.93, O 1.93, O 2.02, O 2.86", "guest_moves_Å": 1.6, "film's_largest_move_Å": 1.0}], "film's_bonds_changed_at_the_end": {"broken": {"Al–O": 9}, "made": {"Al–O": 5}}, "lasting_change_in_the_film_eV": -0.08}}, "cell 3": {"search": "12 paths that a learned potential proposed, 650 pulls and 24 bands met 303 sites and 76 converged saddles, in 27,710 force calls, of which the last 4,110 gained little or nothing. It had gone on from a lower site that was found after it first ended.", "r²SCAN": {"lowest_site": {"film's_bonds_changed": {"broken": {"Al–O": 12}, "made": {"Al–O": 16}}, "neighbours_Å": "O 1.96, O 2.04, O 2.16, O 2.33, O 2.36, O 2.37, O 2.95", "guest's_Bader_charge_e": 2.11, "cell's_moment_μB": 0, "film's_strain_energy_eV": 5.25, "atoms_within_3.6_Å_of_the_guest_xyz": "O 0.16 1.68 -1.01; O -0.88 -1.34 -1.27; O 1.71 -0.62 1.18; O -0.71 1.06 1.95; O -2.33 0.00 0.36; O 1.52 -1.10 -1.45; Al -2.45 -1.49 -0.50; O -0.38 -1.72 2.37; O 1.76 2.37 0.91; Al 0.17 -1.37 -2.77; Al 0.40 2.47 1.94; Al -2.50 1.33 1.43; Al 1.44 -2.29 1.89; Al -0.55 -0.21 3.26; Al 1.37 -2.86 -1.03; O -0.04 0.35 -3.36; Al 3.34 -0.01 0.74; Al 1.32 3.07 -0.75; Al -0.35 2.02 -2.77; O 0.73 -3.35 0.51"}, "highest_top": {"distance_from_the_lowest_site_Å": 6.2, "film's_bonds_changed_since_then": {"broken": {"Al–O": 11}, "made": {"Al–O": 10}}, "neighbours_Å": "O 1.97, O 1.97, O 2.04, O 2.20, O 2.59", "guest's_Bader_charge_e": 2.09, "cell's_moment_μB": 0, "lowest_empty_level": {"over_the_film's_valence_edge_eV": 2.46, "share_on_the_guest": 0.59}, "film's_strain_energy_eV": 6.51, "atoms_within_3.6_Å_of_the_guest_xyz": "O -0.93 -0.66 -1.60; O 1.69 0.44 -0.92; O -1.67 0.73 0.91; O 0.76 1.62 1.29; O -0.44 2.40 -0.87; Al 2.01 1.90 -0.03; Al -0.74 2.70 0.83; O 1.71 -2.26 -0.85; O 0.90 -2.36 1.55; Al -2.89 -0.51 0.47; Al 2.20 -0.92 -1.94; Al -0.46 0.25 -3.15; O -0.45 0.17 3.35; O -2.68 -2.08 -0.37; Al -1.78 -2.21 -1.90; Al -2.08 0.39 2.73; Al 1.13 1.07 3.08; Al 2.45 -2.32 0.74; Al 0.35 -3.45 -0.26; O 1.06 -0.79 -3.28"}, "hops": [{"top_eV": 3.28, "neighbours_at_the_top_Å": "O 1.97, O 1.99, O 2.01, O 2.18, O 2.65, O 2.80", "next_site_eV": 1.86, "neighbours_there_Å": "O 1.95, O 2.00, O 2.06, O 2.12, O 2.44, O 2.56, O 2.90", "guest_moves_Å": 3.1, "film's_largest_move_Å": 1.8, "lesser_sites_passed": 1}, {"top_eV": 2.31, "top_is": "the highest point of a pull or a band, as no saddle converged", "neighbours_at_the_top_Å": "O 1.94, O 2.00, O 2.02, O 2.28, O 2.34, O 2.85", "next_site_eV": 1.73, "neighbours_there_Å": "O 1.96, O 2.11, O 2.14, O 2.15, O 2.17, O 2.33, O 2.89", "guest_moves_Å": 0.6, "film's_largest_move_Å": 1.8}, {"top_eV": 3.95, "neighbours_at_the_top_Å": "O 1.97, O 1.97, O 2.04, O 2.20, O 2.59", "next_site_eV": 2.46, "neighbours_there_Å": "O 2.07, O 2.14, O 2.15, O 2.19, O 2.39, O 2.64, O 2.73", "guest_moves_Å": 3.8, "film's_largest_move_Å": 2.0, "lesser_sites_passed": 2}, {"top_eV": 3.55, "neighbours_at_the_top_Å": "O 2.04, O 2.04, O 2.08, O 2.21, O 2.41, O 2.47, O 2.79, O 2.81", "next_site_eV": 3.09, "neighbours_there_Å": "O 1.92, O 2.12, O 2.12, O 2.17, O 2.29, O 2.46, O 2.52, O 2.89", "guest_moves_Å": 2.3, "film's_largest_move_Å": 0.9, "lesser_sites_passed": 2}, {"top_eV": 3.46, "top_is": "the highest point of a pull or a band, as no saddle converged", "neighbours_at_the_top_Å": "O 1.85, O 2.20, O 2.21, O 2.21, O 2.24, O 2.39, O 2.42, Al 2.63", "next_site_eV": 2.1, "neighbours_there_Å": "O 1.93, O 2.08, O 2.11, O 2.15, O 2.40, O 2.44, O 2.52, Al 2.73", "guest_moves_Å": 0.3, "film's_largest_move_Å": 1.0}, {"top_eV": 3.7, "neighbours_at_the_top_Å": "O 1.89, O 2.05, O 2.11, O 2.12, O 2.34, O 2.74", "next_site_eV": 2.37, "neighbours_there_Å": "O 2.03, O 2.05, O 2.07, O 2.08, O 2.09, O 2.31", "guest_moves_Å": 2.8, "film's_largest_move_Å": 1.9, "lesser_sites_passed": 4}], "film's_bonds_changed_at_the_end": {"broken": {"Al–O": 8}, "made": {"Al–O": 8}}, "lasting_change_in_the_film_eV": -0.98}}, "cell 4": {"search": "15 paths that a learned potential proposed, 1113 pulls and 25 bands met 471 sites and 121 converged saddles, in 48,148 force calls, of which the last 10,651 gained little or nothing. It had gone on from a lower site that was found after it first ended.", "r²SCAN": {"lowest_site": {"film's_bonds_changed": {"broken": {"Al–O": 40}, "made": {"Al–O": 38}}, "neighbours_Å": "O 1.99, O 2.07, O 2.16, O 2.26, O 2.30, O 2.32", "guest's_Bader_charge_e": 2.16, "cell's_moment_μB": 0, "film's_strain_energy_eV": 6.72, "atoms_within_3.6_Å_of_the_guest_xyz": "O -1.58 -0.01 1.20; O -0.70 -0.68 -1.82; O -0.91 1.94 -0.26; O 1.38 1.28 -1.25; O -0.34 -2.28 0.08; O 1.47 1.08 1.42; Al -0.04 -2.34 -1.65; Al 0.63 2.85 -0.65; Al -2.16 1.76 1.17; Al 0.66 1.12 2.98; Al -0.81 0.32 -3.20; O -0.74 2.14 2.47; O 1.58 -1.91 -2.36; Al -2.34 2.14 -1.43; O 0.63 -0.65 3.40"}, "highest_top": {"distance_from_the_lowest_site_Å": 5.0, "film's_bonds_changed_since_then": {"broken": {"Al–O": 16}, "made": {"Al–O": 20}}, "neighbours_Å": "O 1.92, O 1.96, O 2.02, O 2.03, O 2.20, O 2.35", "guest's_Bader_charge_e": 2.05, "cell's_moment_μB": 0, "film's_strain_energy_eV": 7.87, "atoms_within_3.6_Å_of_the_guest_xyz": "O 0.29 0.88 1.69; O 0.89 -0.82 -1.55; O -0.98 -1.63 0.67; O -1.66 -0.12 -1.16; O 1.69 1.38 -0.29; O 1.94 -1.08 0.77; Al 2.58 -0.07 -0.64; Al -2.56 -0.72 0.49; Al -0.55 -0.37 -2.65; Al 1.33 -0.47 2.47; Al 1.17 2.48 0.95; O -0.45 3.02 0.21; O -2.35 0.20 1.96; Al 0.72 -2.58 -1.73; Al -1.05 1.05 2.86; O -0.59 2.00 -2.53"}, "hops": [{"top_eV": 5.08, "top_is": "the highest point of a pull or a band, as no saddle converged", "neighbours_at_the_top_Å": "O 1.88, O 1.99, O 2.28, O 2.39, O 2.42", "next_site_eV": 0.7, "neighbours_there_Å": "O 1.90, O 2.06, O 2.17, O 2.26, O 2.28, O 2.71", "guest_moves_Å": 0.3, "film's_largest_move_Å": 1.0, "lesser_sites_passed": 3}, {"top_eV": 4.77, "top_is": "the highest point of a pull or a band, as no saddle converged", "neighbours_at_the_top_Å": "O 1.92, O 2.00, O 2.07, O 2.14, O 2.36, O 2.66", "next_site_eV": 1.84, "neighbours_there_Å": "O 2.01, O 2.07, O 2.13, O 2.24, O 2.26, O 2.74, O 2.85", "guest_moves_Å": 2.6, "film's_largest_move_Å": 1.7, "lesser_sites_passed": 3}, {"top_eV": 4.23, "neighbours_at_the_top_Å": "O 1.92, O 1.94, O 2.11, O 2.14, O 2.63", "next_site_eV": 1.18, "neighbours_there_Å": "O 2.06, O 2.20, O 2.22, O 2.23, O 2.31, O 2.69, O 2.86", "guest_moves_Å": 3.8, "film's_largest_move_Å": 2.0, "lesser_sites_passed": 15}, {"top_eV": 4.57, "top_is": "the highest point of a pull or a band, as no saddle converged", "neighbours_at_the_top_Å": "O 1.83, O 1.99, O 2.14, O 2.33", "next_site_eV": 1.83, "neighbours_there_Å": "O 1.97, O 2.06, O 2.13, O 2.16, O 2.34, O 2.82", "guest_moves_Å": 1.1, "film's_largest_move_Å": 1.0}, {"top_eV": 4.93, "top_is": "the highest point of a pull or a band, as no saddle converged", "neighbours_at_the_top_Å": "O 1.93, O 1.95, O 2.09, O 2.37, O 2.49, O 2.63", "next_site_eV": 1.66, "neighbours_there_Å": "O 2.03, O 2.05, O 2.12, O 2.16, O 2.35, O 2.78", "guest_moves_Å": 0.0, "film's_largest_move_Å": 0.9, "lesser_sites_passed": 6}, {"neighbours_at_the_top_Å": "O 1.92, O 1.96, O 2.02, O 2.03, O 2.20, O 2.35", "next_site_eV": 3.7, "neighbours_there_Å": "O 2.06, O 2.08, O 2.16, O 2.21, O 2.28, O 2.46", "guest_moves_Å": 11.8, "film's_largest_move_Å": 1.6, "lesser_sites_passed": 13}], "film's_bonds_changed_at_the_end": {"broken": {"Al–O": 21}, "made": {"Al–O": 21}}, "lasting_change_in_the_film_eV": -2.31}}}, "doubts": ["Some of these results are doubtful; see the notes after them."], "notes_on_the_results": {"doubts": ["In cell 1 the guest leaves the film damaged, so a lower way probably exists, which may be a collective one."]}, "run_times": ["further relaxations at one charge, in r²SCAN at the searches' cutoff, in our DFT code, 4 runs (111 atoms): 510 to 1,068 s each on 8 vCPUs (AMD EPYC, Intel Xeon).", "a stretch of the search for hops, in r²SCAN at the searches' cutoff, in our DFT code, 4 runs (111 atoms): 3,022 to 3,464 s each on 8 vCPUs (AMD EPYC).", "searches for saddles and their ends with a learned potential, and not DFT, 14 runs (111 atoms): 248 to 863 s each on one shared H100.", "saddles from proposed paths, in r²SCAN at the searches' cutoff, in our DFT code, 4 runs (111 atoms): 1,341 to 9,099 s each on 8 vCPUs (AMD EPYC, Intel Xeon).", "a stretch of the search for hops, in r²SCAN at the searches' cutoff, in our DFT code, 6 runs (111 atoms): 87 to 7,617 s each on 16 vCPUs (AMD EPYC, Intel Xeon).", "bands that could complete a lower chain, in r²SCAN at the searches' cutoff, in our DFT code, 5 runs (111 atoms): 21 to 58 s each on one H100.", "relaxations of the film with the guest taken out, in r²SCAN at the searches' cutoff, in our DFT code, 7 runs (110 atoms): 163 to 726 s each on 4 vCPUs (AMD EPYC 9755, Intel Xeon).", "single points in r²SCAN, with the search for lower states, in our DFT code, 19 runs (110 to 111 atoms): 56 to 934 s each on 8 vCPUs (AMD EPYC 9755, Intel Xeon).", "a stretch of the search for hops, in r²SCAN at the searches' cutoff, in our DFT code, 8 runs (111 atoms): 258 to 1,611 s each on one H100.", "saddles from proposed paths, in r²SCAN at the searches' cutoff, in our DFT code, 3 runs (111 atoms): 66 to 138 s each on one H100.", "single points in r²SCAN, then r²SCAN+rVV10, then PBEsol, with the search for lower states, in our DFT code, 10 runs (111 atoms): 81 to 187 s each on 8 vCPUs (AMD EPYC 9755, Intel Xeon).", "single points in HSE06, then DD-PBE0, with the search for lower states, in our DFT code, 8 runs (111 atoms): 13 to 23 s each on one H100.", "single points in HSE06, then DD-PBE0, with the search for lower states, in our DFT code, 2 runs (111 atoms): 106 to 135 s each on 16 vCPUs (AMD EPYC)."]}